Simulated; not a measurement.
{"formula": "HfTiPdAg", "space_group": "P4mm", "property": "orbital make-up of the electronic states", "method": {"name": "r²SCAN, with Löwdin's projections of the states", "program": "our DFT code", "known_error": "In our tests on 61 crystals, our DFT code and VASP agreed within 0.05 eV on a centre and 1 point on a share nine times in ten, but another choice of orbitals often changes a share by 10 to 60% of itself, and typically moves a centre by 0.1 eV, or by 0.3 for an early metal's d and 0.7 for a metal's p."}, "notes": ["Our DFT code projects the states on free atoms' orbitals, made orthogonal by Löwdin's method, and our own script averages over energy, so counts and shares are approximate.", "A shell's centre is the mean energy of the middle 80% of its filled states, over all its element's atoms, and its marks are the means around their 10% and 90% points. Its count includes its share of the bonds, so a formally empty shell has one too.", "Energies are from the Fermi level, and states are counted down to −12 eV, or −17 for Hf 5d and Ti 3d. A shell may have gaps between its marks, so its centre is a mean and needn't be a level. Weight in a distant band can pull a mark far out, and the centre too.", "Densities of states are of both spins, and are converged to about 5%, except beside narrow peaks and in dips. Those at the Fermi level are averaged over about 0.1 eV, so beside a steep edge they take in its tail.", "The rest of the states lies in shells that aren't named, such as most elements' outer s, or in no orbital, as between the atoms. Most metals' empty p shells aren't projected on, so their neighbours' counts and shares take in part of that weight.", "These states are calculated without spin–orbit coupling, which would split Hf 5d."], "caution": "The crystal's structure or ground state is in some doubt; see the notes after the results.", "values": {"filled_shells": {"Hf 5d": {"electrons_per_atom": 3.1, "centre_eV": -1.89, "lower_mark_eV": -4.5, "upper_mark_eV": -0.5}, "Ti 3d": {"electrons_per_atom": 2.9, "centre_eV": -1.16, "lower_mark_eV": -4.2, "upper_mark_eV": -0.3}, "Pd 4d": {"electrons_per_atom": 9.3, "centre_eV": -3.35, "lower_mark_eV": -5.0, "upper_mark_eV": -2.0}, "Ag 4d": {"electrons_per_atom": 9.7, "centre_eV": -5.3, "lower_mark_eV": -5.9, "upper_mark_eV": -3.6}}, "states_at_the_fermi_level_per_eV_per_atom": 0.5, "mean_states_per_eV_per_atom_in_ranges_from_the_fermi_level": {"−1.5 to 0 eV": 0.92, "−0.3 to 0 eV": 0.49, "0 to 0.3 eV": 0.48, "0 to 1.5 eV": 0.74}, "shares_at_the_fermi_level_percent": {"Ti 3d": 42, "Hf 5d": 24, "Pd 4d": 5, "Ag 4d": 2, "the rest": 27}, "states_at_the_fermi_level_per_eV_per_atom_of_its_element": {"Hf 5d": 0.48, "Ti 3d": 0.85, "Pd 4d": 0.095, "Ag 4d": 0.032}}, "structure": {"cell": {"a": 3.321, "c": 6.337}, "sites": [["Hf", "1a", 0, 0, 0], ["Ti", "1b", 0.5, 0.5, 0.2852], ["Pd", "1b", 0.5, 0.5, 0.7699], ["Ag", "1a", 0, 0, 0.5167]], "relaxed_in": "r²SCAN", "starting_structure": "a calculated one from the Alexandria database"}, "ground_state": {"method": "r²SCAN", "program": "our DFT code", "energy_above_hull_meV_per_atom": 29, "magnetic_order": "antiferromagnetic", "kind_of_order_is_decided_in_this_method": false}, "notes_on_the_results": {"notes": ["Within 1.5 eV of the Fermi level the density of states, per eV and atom and averaged over about 0.1 eV, is highest (2.21) at −0.80 eV. It stays above half of that from −0.97 to −0.58 eV. Within 1.5 eV of the Fermi level it is lowest (0.41) at −0.25 eV.", "The remaining notes are on the crystal's structure and ground state.", "The magnetic order is undecided, since the lowest states are too close to rank with confidence. Only some starts reach its moments, and DFT often gives such a metal moments that the real one lacks, so this one's may not be real."]}, "run_times": {"this_property": ["Our DFT code, r²SCAN single point with density of states (8 atoms, 8×8×8 k-mesh, 15×15×15 k-mesh for the density of states, spin-polarised): 1.8 min on 16 vCPUs (AMD EPYC)."]}}